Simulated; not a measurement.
{"property": "core-level binding energies and their shifts (XPS)", "surface": "bare NiSi(010), in the setting Pnma, whose b is the shortest axis", "species": "CF (carbon monofluoride), adsorbed whole. Its C is bonded to 1 Ni and 2 Si of the surface, in a hollow with an atom of the next layer beneath it. Within the slab 4 Ni–Si bonds opened.", "structure_from": "r²SCAN+rVV10 in our DFT code relaxed it, after a search with a learned potential. It's the lowest structure found in which the adsorbate stays whole, and its reactions, which may lead lower, weren't searched for. In that functional it lies at -4.48 eV from the clean slab and the free adsorbate.", "series": ["Core levels after adsorption of CFx on bare NiSi(010), in the setting Pnma, whose b is the shortest axis, changing the number of F", "Core levels after adsorption of CF on bare silicides and aluminides, changing the compound"], "slab": "The slab was cut from the bulk crystal, with 5 atomic layers. The lowest 2 are held at the bulk's places. Here its cell has 40 Ni, 40 Si, C and F in all, on 1.13 nm², which makes 0.89 of the added species per nm². This five-layer slab takes a (1×2) distortion of up to 0.5 Å, which is calculated and not a measured one, and an adsorbate can change it. The clean face is metastable, as a rearranged form of a slab of 80 atoms lies about 0.1 eV lower in r²SCAN+rVV10.", "definition": "A binding energy is the energy that takes one electron out of that atom's core shell, with the other electrons relaxed and the nuclei held, as in the main line of an X-ray photoelectron spectrum (XPS). It counts from the Fermi level. For a shift from a gas, the clean face's work function is added. A shift is this line less the other, so that a positive one is a higher binding energy. Its initial-state part is the change in the depth of the shell's Kohn–Sham level without a hole, and its final-state part is the rest, which is negative where the hole is better screened. Satellites, multiplets and vibrations are left out.", "method": "Plane-wave PAW DFT in VASP 6.6.1, in r²SCAN, RPBE and PBEsol, all on that one structure, with a cutoff of 450 eV, real-space projectors, Gaussian smearing of 0.15 eV, a shifted 3×3 mesh, and the Coulomb kernel cut off across the vacuum. The PAW files are Ni, Si_GW, C and F. Each energy is the difference of two self-consistent total energies, with and without the hole (ΔSCF). The hole is spherical and has no spin, and the rest of the core is frozen. The runs have no spin. The electron goes to the Fermi level. Our own classical correction, for a charge and its mirror image with the calculated dipole, takes out the repulsion of the hole's periodic images. Charges are Bader's, from critic2, and count the hole's own. They're only a rough guide to a shift, since a hole makes its atom's basin swell, and the border between two atoms of one element moves easily. So a species' gain of Bader electrons overstates what the hole draws from the slab, most of all where its atom is bonded to the surface. A bond here is a distance within about 0.4 Å of the sum of two covalent radii.", "scale": "The calculation gives only differences, so each functional is made to match one measured line of each element, which no shift depends on: C 1s at 290.84 eV in CH4 gas (as given by Wang and Chong, 2025); F 1s at 694.31 eV in HF gas (as given by Beach, 1985); Ni 2p3/2 at 852.8 eV from the Fermi level in NiAl (as given by Hsu et al., 1988); Si 2p3/2 at 107.1 eV in SiH4 gas (our estimate from the 107.3 eV that Ozaki et al., 2016 give for Si 2p, which we take for the doublet's centre).", "known_errors": "Our lab check was on faces of metals, clean and with atoms or small molecules. r²SCAN missed 19 measured shifts of the substrate's own top atoms by 0.07 eV on average, or 20% of their mean size (RPBE by 0.06 eV and PBEsol by 0.06 eV), and by 0.1 at most, and had the right sign in 15 of the 15 of 0.2 eV or more. It missed 34 binding energies by 0.20 eV on average, or 0.05% (RPBE by 0.26 eV and PBEsol by 0.27 eV), and by 0.7 at most. In a change of those from one species or surface to another it missed by 0.29 eV, or 23% of the changes' mean size. That met our own marks. It had no case like this one, with such a species on this sort of substrate, so these values' errors may be larger. The scale of Ni is set in a metallic crystal, and carries over to other materials less well. On such scales r²SCAN's binding energies of gases were off from measurements by -0.1 to +0.1 eV for Sn, -1.2 to -0.3 eV for Ti, -1.1 to -0.3 eV for Cr, +0.3 to +0.4 eV for Fe and +0.2 to +0.9 eV for Co (at most 0.3%), and no other element was tested. A distance between such a line and another element's has that error too, and shifts between like compounds should be surer. On the molecules by which we chose the PAW files, r²SCAN's shifts differed on average from those of all-electron PySCF, whose whole core relaxes, by 0.05 eV for C (1%; 10 molecules; 0.03 eV in the final-state part alone), 0.03 eV for F (3%; 8 molecules; 0.01 eV in the final-state part alone), 0.08 eV for Ni (8%; 3 molecules; 0.23 eV in the final-state part alone) and 0.18 eV for Si (7%; 6 molecules; 0.11 eV in the final-state part alone). In tests on Al, Cu or Ru, a line moved by 0.02 eV on average and 0.07 at most with the holes twice as far apart, at the same coverage (6 holes, in PBEsol); by 0.01 eV on average and 0.02 at most with a finer k-mesh (6 holes, in PBEsol); by 0.04 eV on average and 0.14 at most with a cutoff of 600 eV and exact projectors (6 holes, in r²SCAN). At the top of a tall species the holes' distance moved one by 0.11 eV. No thicker slab of a metal was tested. No shift of a surface species from a free molecule was checked against measurements, and such a one also has the error of the face's vacuum level. The lines are for this coverage, and include the field of the species in the other cells. In three PBEsol tests outside metals, a quarter of the coverage moved a line by 0.14 to 0.37 eV, or 14 to 27% of the species' change to the vacuum level. A line also depends on its structure: bonds 0.02 Å shorter moved one molecule's Hf 4f by 0.22 eV.", "substrate": {"about": "Its own lines are of a hole in a supercell of 96 atoms of the bulk crystal, at the slab's calculated lattice. The scales' crystals have lattices of their own, so even a pure metal's line can differ a little from the one that sets its scale.", "binding_energy_eV": {"Ni 2p3/2": {"r²SCAN": 853.74, "RPBE": 853.68, "PBEsol": 853.66}, "Si 2p3/2": {"r²SCAN": 99.57, "RPBE": 99.68, "PBEsol": 99.77}}, "clean_face's_work_function_eV": {"r²SCAN": 4.72, "RPBE": 4.54, "PBEsol": 4.73}, "work_function_with_the_species_in_r²SCAN_eV": 5.1}, "lines": [{"line": "C 1s", "atom": "C1", "which_is": "C in CF, bonded to F, and to 2 Si and Ni of the surface", "atoms_like_it_with_itself": 1, "bond_lengths_ang": {"F": [1.37], "surface Si": [1.87, 1.9], "surface Ni": [2.08]}, "height_over_the_clean_face's_outermost_heavy_atom_ang": 1.0, "binding_energy_eV": {"r²SCAN": 284.23, "RPBE": 284.3, "PBEsol": 284.52}, "shifts": [{"from": "free CH4's C bonded to 4 H", "eV": {"r²SCAN": -1.89, "RPBE": -2.0, "PBEsol": -1.59}, "initial-state_part_in_r²SCAN_eV": 3.14, "final-state_part_in_r²SCAN_eV": -5.03}], "in_r²SCAN": {"bader_charge_without_and_with_the_hole_e": [-0.89, -1.08], "species'_gain_of_bader_electrons_with_the_hole": 0.93, "correction_for_the_hole's_images_already_included_eV": 0.0}}, {"line": "F 1s", "atom": "F2", "which_is": "F in CF, bonded to C", "atoms_like_it_with_itself": 1, "bond_lengths_ang": {"C": [1.37]}, "height_over_the_clean_face's_outermost_heavy_atom_ang": 2.3, "binding_energy_eV": {"r²SCAN": 684.98, "RPBE": 685.05, "PBEsol": 685.12}, "shifts": [{"from": "free HF's F bonded to H", "eV": {"r²SCAN": -4.6, "RPBE": -4.72, "PBEsol": -4.46}, "initial-state_part_in_r²SCAN_eV": 0.4, "final-state_part_in_r²SCAN_eV": -5.0}], "in_r²SCAN": {"bader_charge_without_and_with_the_hole_e": [-0.65, 0.01], "species'_gain_of_bader_electrons_with_the_hole": 0.7, "correction_for_the_hole's_images_already_included_eV": -0.03}}, {"line": "Ni 2p3/2", "atom": "Ni3", "which_is": "surface Ni bonded to 4 Si, and to C of the species", "atoms_like_it_with_itself": 1, "bond_lengths_ang": {"Si": [2.26, 2.27, 2.27, 2.28], "species C": [2.08]}, "height_over_the_clean_face's_outermost_heavy_atom_ang": -0.1, "binding_energy_eV": {"r²SCAN": 853.06, "RPBE": 853.02, "PBEsol": 853.01}, "shifts": [{"from": "the substrate's own line", "eV": {"r²SCAN": -0.68, "RPBE": -0.66, "PBEsol": -0.65}, "initial-state_part_in_r²SCAN_eV": -0.67, "final-state_part_in_r²SCAN_eV": -0.01}], "in_r²SCAN": {"bader_charge_without_and_with_the_hole_e": [-0.33, 0.0], "correction_for_the_hole's_images_already_included_eV": 0.0}}, {"line": "Si 2p3/2", "atom": "Si4", "which_is": "surface Si bonded to 4 Ni and Si, and to C of the species", "atoms_like_it_with_itself": 1, "bond_lengths_ang": {"Ni": [2.31, 2.31, 2.39, 2.43], "Si": [2.57], "species C": [1.9]}, "height_over_the_clean_face's_outermost_heavy_atom_ang": 0.1, "binding_energy_eV": {"r²SCAN": 99.23, "RPBE": 99.32, "PBEsol": 99.43}, "shifts": [{"from": "the substrate's own line", "eV": {"r²SCAN": -0.34, "RPBE": -0.35, "PBEsol": -0.33}, "initial-state_part_in_r²SCAN_eV": -0.39, "final-state_part_in_r²SCAN_eV": 0.05}], "in_r²SCAN": {"bader_charge_without_and_with_the_hole_e": [1.0, 0.1], "correction_for_the_hole's_images_already_included_eV": 0.0}}, {"line": "Si 2p3/2", "atom": "Si5", "which_is": "surface Si bonded to 4 Ni, and to C of the species", "atoms_like_it_with_itself": 1, "bond_lengths_ang": {"Ni": [2.28, 2.28, 2.29, 2.57], "species C": [1.87]}, "height_over_the_clean_face's_outermost_heavy_atom_ang": 0.1, "binding_energy_eV": {"r²SCAN": 99.17, "RPBE": 99.27, "PBEsol": 99.39}, "shifts": [{"from": "the substrate's own line", "eV": {"r²SCAN": -0.4, "RPBE": -0.41, "PBEsol": -0.38}, "initial-state_part_in_r²SCAN_eV": -0.34, "final-state_part_in_r²SCAN_eV": -0.06}], "in_r²SCAN": {"bader_charge_without_and_with_the_hole_e": [1.05, 0.2], "correction_for_the_hole's_images_already_included_eV": 0.0}}], "agreement_of_the_functionals": {"shifts_whose_sign_they_agree_on": 5, "shifts_whose_sign_they_disagree_on": 0, "their_mean_span": "0.15 eV, or 10% of the shifts' mean size"}, "clean_face's_top_atoms'_binding_energies_in_r²SCAN_eV": ["Si bonded to 4 Ni and Si, 0.0 Å deep: 98.99", "Ni bonded to 4 Si, 0.0 Å deep: 852.90", "Si bonded to 5 Ni, 0.0 Å deep: 99.49", "Ni bonded to 5 Si, 0.1 Å deep: 852.82", "Ni bonded to 6 Si, 1.4 Å deep: 853.49", "Si bonded to 6 Ni and Si, 1.7 Å deep: 99.35", "Ni bonded to 6 Si, 2.0 Å deep: 853.55"], "structure": {"about": "In Å, with z along the outward normal. The atoms with lines are numbered, and the rest of the species and the slab's nearest atoms follow.", "cell_ang": [[10.179, 0.0, 0.0], [0.0, 11.095, 0.0], [0.0, 0.0, 19.0]], "atoms": ["C1 0.00 0.00 0.00", "F2 -0.23 -0.25 1.33", "Ni3 -0.16 -1.79 -1.06", "Si4 -0.92 1.37 -0.93", "Si5 1.62 -0.37 -0.87", "Si -1.73 -1.34 -2.62", "Si 0.82 -3.17 -2.57", "Si -0.98 -3.90 -1.01", "Ni 2.38 -2.51 -1.08", "Ni 2.52 0.81 -2.62", "Ni -0.17 3.55 -1.12", "Ni -2.67 2.86 -1.06", "Ni -0.02 0.15 -2.78", "Ni -2.56 0.82 -2.63", "Si 0.83 2.27 -2.59", "Ni -2.73 -2.51 -1.03", "Si 3.40 -1.33 -2.63", "Si 4.19 1.42 -0.97", "Si -3.53 -0.38 -0.96", "Ni -0.13 -1.94 -4.28", "Ni 2.43 2.88 -1.10", "Si -1.73 4.22 -2.57", "Si -1.00 1.47 -4.32", "Si 1.59 -0.46 -4.30"]}, "run_times": ["the ground state of a slab in VASP, in PBEsol and then RPBE and then r²SCAN (82 atoms): 1,359 s on 16 vCPUs (Intel Xeon).", "a core hole of a slab in VASP, in PBEsol and then RPBE and then r²SCAN, 5 runs (82 atoms): 1,101 to 3,358 s each on 16 vCPUs (AMD EPYC, Intel Xeon)."]}